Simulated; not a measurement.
{"material": "amorphous SiO₂/largely crystalline HfO₂ with an oxide layer of 75% V and 25% Dy", "family": "dipole layers between amorphous silica and largely crystalline hafnia", "design": {"dopant": "V", "codopant": "Dy", "share": 25}, "added_cations_1e14_per_cm2": {"Dy": 1.81, "V": 5.44}, "method": "Learned potentials made this structure. NEP89 quenched the two films, and PET-MAD relaxed them, and then, with every mass set to 25 u, melted the middle of the stack at 5000 K, held it at 3200 K for 4.5 ps, cooled it to 1400 K in 9 ps and then to 100 K, and relaxed it. r²SCAN in our DFT code at 500 eV (PAW, Γ point, dipole correction) then relaxed it for up to 12 steps, towards 0.12 eV/Å. Atoms tagged 0 stayed where the potentials put them, and those tagged 2 moved as one body. The undoped stacks' and crystalline oxides' values were calculated beforehand in our DFT code, with the same PAW files. A threshold shift is the vacuum step of a blank, which is the same stack with a layer of HfO₂, less this stack's. The learned potential is poor for open 4f shells, so it melted Y in place of Dy, and only the DFT relaxation tells the two apart. There Dy is trivalent, with its 4f electrons held in the core, so their levels are left out of the gap.", "check_against_measurements": "This method missed its check: for six elements, differences between mean shifts were 0.32 V off, where 0.25 was allowed and predicting no change gives 0.44. That supports a large change's direction, and not its size. The other quantities are unchecked. Measured with Dy alone, in other stacks: about −0.25 V from a 1 nm cap, of which an unknown share reached the interface (Van Elshocht et al., Journal of Vacuum Science and Technology B 27, 209, 2009). No measured shift was compared for V.", "limits": "There is no silicon channel, gate metal or fixed charge, and the layer was put at the interface by hand. The potentials have no explicit long-range electrostatics. PET-MAD's energies favour large dipoles more than r²SCAN's do, so it probably exaggerates differences between layers. The slab's free faces can set its gap. The melt's height is fixed by an assumed volume for each oxide, which the added thickness mostly repeats.", "note": "This is one small glass. Its step scatters from glass to glass by 0.6 to 1.2 V, depending on the layer, so only the mean of many is a prediction. A state's shares are as our DFT code divides it among the atoms, and another division would give other shares.", "caution": "Some of these results are doubtful; see the notes after them.", "zero_of_the_shifts": "The blank only adds HfO₂ to HfO₂, which should shift nothing, yet its vacuum step lies 0.26 ± 0.05 V from that of the stack with no layer, for an unknown cause. So the zero of these shifts is unsure by about that much, and those from the blank were mostly more negative than the measured ones. This layer's mean shift is negative from the blank and positive from the stack with no layer, so the calculation doesn't show which way it moves a threshold.", "threshold_shift_of_all_cells_V": {"mean": -0.246, "standard_error": 0.07, "cells": 124, "mean_from_the_stack_with_no_layer": 0.017}, "left_out_of_the_mean_because": "the gap was under 0.2 eV", "r2SCAN": {"vacuum_step_hafnia_less_silica_eV": -3.546, "slab_gap_eV": 0.021, "highest_filled_state_shares": {"Si": 0.04, "O": 0.96, "Hf": 0.0, "Dy": 0.0, "V": 0.0}, "lowest_empty_state_shares": {"Si": 0.0, "O": 0.23, "Hf": 0.05, "Dy": 0.0, "V": 0.72}, "threshold_shift_V": 2.073, "largest_force_left_eV_per_angstrom": 0.07, "dopants": {"Dy": {"effective_coordination_number": 5.06, "oxygen_bond_angstrom": 2.193, "share_of_its_oxygens_on_Si": 0.18, "share_of_its_oxygens_on_Hf": 0.64}, "V": {"effective_coordination_number": 3.84, "oxygen_bond_angstrom": 1.72, "share_of_its_oxygens_on_Si": 0.16, "share_of_its_oxygens_on_Hf": 0.76}}, "Si_O_Si_bridges": 43, "oxygens_on_one_Si": 10, "O_O_bonds": 0}, "structure_from_the_learned_potentials": {"cell_angstrom": [10.5, 10.5, 30.0], "elements": "Si Si O O O O O Si O O Si O O O Si O O O Si O O Si Si O O O O Si O O O O Si O Si O Si O Si O O O O O Si O Si Si Si O O Si Si O O O O O O Si O O O O O Si O Si Si O Si O O O O Hf O Hf Hf Hf O O O O O O Hf Hf Hf O O O Hf Hf Hf O O O O O Hf O O O O Hf Hf O O Hf O Hf O O O Hf Hf O O O Hf Hf O O Hf O Hf Hf O Hf O Hf O O O O O O O O O O O O O O O Dy O O V O O V O O O O Dy O V V O V O V O O O O", "tags": "00011101010000001100100100011011000111101101111110000000010110110001011022212212211211211212211211212222111122221212121212111122212211111111222211111111111111111111111111", "positions_angstrom": [[7.484, 8.54, 6.221], [7.099, 0.85, 6.209], [1.597, 6.34, 5.878], [5.741, 1.335, 11.723], [7.302, 7.08, 10.423], [6.019, 9.18, 11.436], [4.735, 9.194, 8.887], [9.208, 0.818, 15.189], [6.748, 2.186, 5.343], [0.272, 0.732, 11.225], [2.865, 2.581, 6.346], [6.34, 3.605, 7.454], [8.898, 7.745, 6.268], [1.711, 3.65, 5.909], [1.023, 4.974, 6.52], [5.766, 0.5, 7.109], [2.623, 7.068, 12.48], [6.058, 6.974, 12.722], [5.43, 6.338, 5.984], [4.28, 2.982, 5.706], [8.112, 0.309, 11.871], [6.027, 9.98, 8.36], [9.657, 0.68, 8.04], [9.478, 2.677, 11.401], [5.428, 6.012, 7.6], [2.886, 7.628, 7.835], [1.308, 4.886, 8.122], [2.13, 6.338, 13.819], [1.745, 6.192, 10.25], [9.919, 5.189, 6.328], [6.706, 0.312, 9.553], [8.165, 5.288, 12.064], [6.574, 5.019, 8.236], [10.076, 2.051, 8.834], [5.82, 3.424, 5.913], [1.534, 2.966, 10.159], [6.671, 0.148, 11.153], [2.956, 5.116, 14.356], [2.88, 7.176, 10.897], [6.456, 7.503, 5.555], [3.402, 1.126, 10.355], [9.666, 5.371, 10.042], [7.07, 8.876, 7.769], [9.692, 3.301, 18.816], [5.942, 7.591, 11.198], [6.933, 4.677, 9.782], [8.099, 5.615, 10.463], [4.295, 2.024, 11.462], [9.456, 1.17, 12.12], [3.097, 2.569, 7.945], [2.08, 8.963, 5.749], [1.762, 10.338, 6.58], [2.645, 7.499, 6.231], [8.332, 1.097, 7.229], [2.472, 10.2, 8.023], [7.482, 9.965, 5.409], [10.321, 6.966, 8.279], [2.581, 8.619, 10.232], [4.007, 6.961, 5.541], [0.542, 5.844, 9.23], [3.697, 2.372, 12.886], [2.395, 1.121, 5.825], [9.422, 10.005, 9.093], [4.176, 3.342, 10.395], [0.201, 0.15, 6.909], [9.241, 6.435, 7.158], [7.943, 5.784, 7.849], [0.156, 2.144, 10.34], [3.154, 8.936, 8.757], [9.742, 1.184, 13.72], [3.0, 2.532, 9.56], [5.884, 4.93, 5.257], [5.509, 4.165, 22.727], [5.511, 7.666, 22.72], [8.036, 0.672, 22.921], [9.909, 9.026, 17.51], [8.034, 7.67, 22.918], [4.252, 0.665, 24.304], [5.247, 0.816, 20.614], [9.502, 4.168, 24.316], [2.782, 7.662, 22.911], [4.168, 5.936, 20.836], [1.692, 2.123, 17.72], [0.262, 0.678, 22.723], [0.527, 6.057, 13.895], [8.498, 5.282, 17.094], [4.254, 4.163, 24.31], [9.72, 5.652, 15.286], [2.783, 2.659, 19.41], [5.542, 2.417, 24.684], [1.272, 7.554, 19.172], [0.258, 4.166, 22.733], [9.502, 7.669, 24.305], [5.39, 7.632, 20.656], [0.206, 4.143, 20.572], [3.103, 2.411, 24.739], [8.031, 6.429, 14.554], [9.292, 1.561, 20.575], [0.294, 9.42, 24.667], [4.197, 2.564, 20.903], [1.671, 9.416, 23.2], [0.26, 7.664, 22.722], [2.786, 0.669, 22.914], [3.104, 9.413, 24.725], [1.414, 5.877, 21.084], [7.798, 2.312, 19.28], [5.372, 4.246, 20.603], [0.514, 4.3, 16.361], [8.353, 5.924, 24.738], [9.506, 0.67, 24.307], [5.513, 0.676, 22.725], [1.666, 2.416, 23.213], [1.449, 2.508, 20.959], [5.542, 9.417, 24.672], [6.921, 4.091, 19.284], [6.918, 5.918, 23.209], [2.76, 6.018, 19.399], [8.034, 4.169, 22.93], [6.13, 9.497, 20.999], [3.104, 5.918, 24.735], [2.283, 9.463, 19.239], [6.921, 9.42, 23.208], [1.509, 4.382, 19.079], [1.778, 9.186, 17.22], [6.19, 1.013, 16.659], [2.346, 7.62, 14.928], [4.251, 7.663, 24.299], [1.666, 5.913, 23.212], [8.355, 9.419, 24.736], [10.428, 7.499, 20.64], [0.293, 5.92, 24.684], [6.918, 2.42, 23.215], [3.996, 4.249, 19.02], [7.603, 0.808, 15.263], [3.72, 8.138, 19.625], [5.972, 4.533, 16.108], [6.666, 6.01, 21.038], [9.431, 5.716, 20.6], [0.257, 10.298, 19.074], [9.897, 1.908, 16.297], [8.354, 2.418, 24.743], [5.542, 5.917, 24.676], [0.294, 2.415, 24.686], [2.783, 4.165, 22.927], [6.122, 1.171, 18.84], [4.72, 1.914, 15.975], [2.907, 6.52, 17.366], [4.319, 3.512, 14.519], [4.513, 6.982, 10.662], [6.716, 2.316, 21.071], [7.512, 4.065, 16.325], [9.194, 7.855, 19.095], [1.397, 9.476, 21.094], [0.263, 2.963, 17.321], [6.376, 7.632, 18.863], [0.168, 7.19, 16.538], [8.123, 10.146, 18.102], [9.281, 9.406, 21.147], [7.929, 6.058, 19.053], [3.447, 0.585, 19.497], [7.056, 5.71, 13.305], [7.037, 8.842, 17.717], [8.077, 8.008, 16.751], [10.254, 0.174, 20.818], [5.73, 9.514, 16.882], [1.89, 7.574, 16.544], [6.05, 4.42, 13.511], [7.511, 2.539, 17.238], [9.841, 9.959, 15.791], [8.5, 3.946, 14.938]]}, "structure_after_r2SCAN": {"cell_angstrom": [10.5, 10.5, 30.0], "elements": "Si Si O O O O O Si O O Si O O O Si O O O Si O O Si Si O O O O Si O O O O Si O Si O Si O Si O O O O O Si O Si Si Si O O Si Si O O O O O O Si O O O O O Si O Si Si O Si O O O O Hf O Hf Hf Hf O O O O O O Hf Hf Hf O O O Hf Hf Hf O O O O O Hf O O O O Hf Hf O O Hf O Hf O O O Hf Hf O O O Hf Hf O O Hf O Hf Hf O Hf O Hf O O O O O O O O O O O O O O O Dy O O V O O V O O O O Dy O V V O V O V O O O O", "tags": "00011101010000001100100100011011000111101101111110000000010110110001011022212212211211211212211211212222111122221212121212111122212211111111222211111111111111111111111111", "positions_angstrom": [[7.484, 8.54, 6.221], [7.099, 0.85, 6.209], [1.597, 6.34, 5.878], [5.756, 1.334, 11.722], [7.285, 7.081, 10.444], [6.023, 9.168, 11.499], [4.735, 9.194, 8.887], [9.197, 0.74, 15.264], [6.748, 2.186, 5.343], [0.271, 0.698, 11.253], [2.865, 2.581, 6.346], [6.34, 3.605, 7.454], [8.898, 7.745, 6.268], [1.711, 3.65, 5.909], [1.023, 4.974, 6.52], [5.766, 0.5, 7.109], [2.532, 7.106, 12.53], [6.105, 6.932, 12.769], [5.43, 6.338, 5.984], [4.28, 2.982, 5.706], [8.113, 0.288, 11.904], [6.027, 9.98, 8.36], [9.657, 0.68, 8.04], [9.487, 2.639, 11.448], [5.428, 6.012, 7.6], [2.886, 7.628, 7.835], [1.308, 4.886, 8.122], [2.176, 6.331, 13.89], [1.739, 6.204, 10.267], [9.919, 5.189, 6.328], [6.71, 0.278, 9.574], [8.164, 5.281, 12.061], [6.574, 5.019, 8.236], [10.076, 2.051, 8.834], [5.82, 3.424, 5.913], [1.532, 2.922, 10.18], [6.678, 0.131, 11.17], [3.109, 5.16, 14.366], [2.849, 7.194, 10.942], [6.456, 7.503, 5.555], [3.418, 1.12, 10.358], [9.666, 5.378, 10.048], [7.07, 8.876, 7.769], [9.602, 3.237, 18.925], [5.941, 7.579, 11.25], [6.931, 4.681, 9.785], [8.097, 5.624, 10.452], [4.316, 2.027, 11.441], [9.467, 1.131, 12.162], [3.097, 2.569, 7.945], [2.08, 8.963, 5.749], [1.762, 10.338, 6.58], [2.645, 7.499, 6.231], [8.332, 1.097, 7.229], [2.472, 10.2, 8.023], [7.482, 9.965, 5.409], [10.321, 6.966, 8.279], [2.585, 8.628, 10.244], [4.007, 6.961, 5.541], [0.547, 5.85, 9.228], [3.73, 2.379, 12.876], [2.395, 1.121, 5.825], [9.448, 10.019, 9.111], [4.174, 3.341, 10.386], [0.201, 0.15, 6.909], [9.241, 6.435, 7.158], [7.943, 5.784, 7.849], [0.145, 2.106, 10.354], [3.154, 8.936, 8.757], [9.728, 1.089, 13.784], [2.997, 2.52, 9.558], [5.884, 4.93, 5.257], [5.326, 4.1, 22.921], [5.329, 7.601, 22.914], [7.854, 0.607, 23.115], [9.834, 8.96, 17.643], [7.851, 7.605, 23.112], [4.07, 0.601, 24.498], [5.14, 0.753, 20.778], [9.32, 4.103, 24.51], [2.6, 7.598, 23.105], [4.045, 5.874, 21.02], [1.614, 2.048, 17.931], [0.079, 0.614, 22.917], [0.599, 5.954, 14.078], [8.463, 5.237, 17.229], [4.071, 4.099, 24.504], [9.734, 5.596, 15.416], [2.662, 2.595, 19.628], [5.36, 2.353, 24.878], [1.161, 7.494, 19.376], [0.076, 4.101, 22.927], [9.32, 7.604, 24.499], [5.269, 7.575, 20.828], [0.048, 4.042, 20.742], [2.92, 2.347, 24.933], [8.114, 6.381, 14.6], [9.19, 1.577, 20.749], [0.112, 9.356, 24.861], [4.085, 2.496, 21.102], [1.488, 9.352, 23.394], [0.078, 7.6, 22.917], [2.604, 0.604, 23.108], [2.921, 9.349, 24.919], [1.261, 5.812, 21.288], [7.697, 2.234, 19.46], [5.256, 4.179, 20.775], [0.489, 4.234, 16.564], [8.17, 5.859, 24.932], [9.323, 0.605, 24.502], [5.331, 0.611, 22.919], [1.484, 2.351, 23.407], [1.327, 2.451, 21.176], [5.36, 9.352, 24.866], [6.816, 4.023, 19.467], [6.736, 5.853, 23.404], [2.624, 5.959, 19.598], [7.852, 4.104, 23.124], [6.005, 9.432, 21.224], [2.922, 5.854, 24.93], [2.146, 9.409, 19.419], [6.739, 9.356, 23.402], [1.396, 4.31, 19.306], [1.745, 9.107, 17.389], [6.178, 0.957, 16.769], [2.361, 7.578, 15.066], [4.069, 7.598, 24.494], [1.484, 5.848, 23.406], [8.173, 9.354, 24.93], [10.284, 7.439, 20.806], [0.11, 5.856, 24.878], [6.736, 2.355, 23.409], [3.886, 4.177, 19.22], [7.593, 0.785, 15.381], [3.598, 8.091, 19.84], [5.996, 4.491, 16.191], [6.535, 5.946, 21.227], [9.296, 5.639, 20.738], [0.146, 10.202, 19.196], [9.868, 1.835, 16.391], [8.172, 2.354, 24.938], [5.36, 5.852, 24.87], [0.112, 2.351, 24.881], [2.6, 4.1, 23.121], [6.037, 1.078, 19.01], [4.76, 1.891, 16.039], [2.796, 6.441, 17.554], [4.378, 3.47, 14.521], [4.489, 6.984, 10.769], [6.584, 2.252, 21.26], [7.518, 3.995, 16.454], [9.097, 7.779, 19.227], [1.254, 9.416, 21.279], [0.188, 2.874, 17.471], [6.27, 7.58, 19.047], [0.123, 7.145, 16.663], [8.038, 10.076, 18.228], [9.142, 9.323, 21.306], [7.809, 5.989, 19.183], [3.334, 0.518, 19.716], [7.116, 5.678, 13.348], [6.954, 8.768, 17.863], [7.978, 7.914, 16.894], [10.127, 0.096, 20.989], [5.679, 9.457, 17.004], [1.854, 7.52, 16.669], [6.163, 4.352, 13.594], [7.456, 2.478, 17.413], [9.78, 9.874, 15.911], [8.527, 3.879, 15.086]]}, "notes_on_the_results": {"known_limit": "Where our DFT code holds a lanthanide's 4f shell in the core, it uses pslibrary's PAW files with an added f projector. That projector was set by agreement with VASP, so a repeat in VASP isn't wholly independent. "}, "run_times": ["melt and quench of 2 cells with the learned potential PET-MAD, 64 runs (170 atoms): 2,067 to 5,485 s each on 4 vCPUs (AMD EPYC, Intel Xeon).", "r²SCAN relaxation in our DFT code, 127 runs (170 atoms): 118 to 1,572 s each on 16 vCPUs (AMD EPYC, Intel Xeon).", "HSE06 single point in our DFT code, 4 runs (170 atoms): 917 to 1,765 s each on 16 vCPUs (AMD EPYC, Intel Xeon)."]}